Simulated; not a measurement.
{"formula": "CdZn3Se4", "space_group": "Amm2", "property": "piezoelectric response", "method": {"name": "r²SCAN+rVV10, from the Berry phases and stresses of strained cells, the Born charges and the vibrations at Γ, at 0 K, with the response to a field in r²SCAN", "program": "dft", "known_error": "In our tests of r²SCAN on three crystals like wurtzite, d₃₃ was 2 to 20% from the measured one, and a soft crystal's coefficients, or those whose electrons' and atoms' parts largely cancel, can be much further off."}, "notes": ["The coefficients are the independent ones of one domain, in Voigt's notation, with x along a and y in the plane of a and b. e is for a held strain, and d for a free crystal.", "The remaining notes are on the crystal's structure and ground state.", "The gap in r²SCAN+rVV10 is typically 20 to 30% too narrow, by our tests."], "caution": "Some of these results are doubtful; see the notes after them.", "values": {"largest_longitudinal_e_C_per_m2": 0.12, "largest_longitudinal_d_pC_per_N": 1.8, "largest_shear_d_pC_per_N": 3.3, "size_of_hydrostatic_d_pC_per_N": 0.1, "largest_longitudinal_g_mV_m_per_N": 20.6, "largest_thickness_coupling_k2_percent": 0.2, "largest_shear_thickness_coupling_k2_percent": 0.4, "largest_clamped_film_e31f_C_per_m2": 0.11, "largest_harvesting_figure_GPa": 0.1, "e_C_per_m2": {"e15": -0.11, "e24": 0.1, "e31": -0.08, "e32": 0.08, "e33": -0.02}, "d_pC_per_N": {"d15": -3.3, "d24": 2.8, "d31": -1.0, "d32": 1.4, "d33": -0.6}, "elastic_constants_GPa": {"C11": 101, "C12": 33.9, "C13": 52.7, "C22": 104, "C23": 54.7, "C33": 83.6, "C44": 33.5, "C55": 32.6, "C66": 14.5}}, "structure": {"cell": {"a": 4.057, "b": 8.147, "c": 11.548}, "sites": [["Cd", "2a", 0, 0, 0], ["Zn", "2a", 0, 0, 0.4969], ["Zn", "4e", 0.5, 0.2486, 0.2477], ["Se", "2b", 0.5, 0, 0.3722], ["Se", "2b", 0.5, 0, 0.8606], ["Se", "4d", 0, 0.2381, 0.6284]], "relaxed_in": "r²SCAN+rVV10", "starting_structure": "a calculated one from the Materials Project"}, "ground_state": {"method": "r²SCAN+rVV10", "program": "dft", "energy_above_hull_meV_per_atom": 19, "magnetic_order": "none"}, "notes_on_the_results": {"notes": ["The longitudinal e is largest in size along (x, y, z) = (0.80, 0.00, 0.60), at −0.12 C/m². Of that, +0.79 comes from the electrons with the atoms held, and −0.91 from the atoms' shifts.", "A plate's most nearly longitudinal thickness vibration has a coupling k² of up to 0.2%, with the plate's normal along (x, y, z) = (0.80, 0.00, 0.60). Along it, the static permittivity with the cell held is 9.6, and the stiffness against stretching is 107 GPa. A shear thickness vibration's k² is up to 0.4%, with the normal along a. Its motion is along (x, y, z) = (0.00, 0.00, 1.00), with an e of 0.11 C/m² in size and a stiffness at zero field of 32.6 GPa. The static permittivity along that normal is 9.7.", "In a film that its substrate holds in the plane, the transverse coefficient e₃₁,f, which is the charge on its faces for a stretch in the plane, is up to 0.11 C/m² in size, with the film's normal along (x, y, z) = (0.00, 0.82, 0.57). With that normal, e₃₁,f is −0.11 C/m² for a stretch along (x, y, z) = (0.00, −0.57, 0.82), against −0.08 for one across that. Of the −0.11, +0.70 comes from the electrons with the atoms held, and −0.81 from the atoms' shifts, to which the vibration at 193 cm⁻¹ (56% Se and 38% Zn, by kinetic energy) gives −0.41. The harvesting figure e₃₁,f²/ε is up to 0.1 GPa, with the normal along (x, y, z) = (0.00, 0.82, 0.57), where the film's relative permittivity is 9.6.", "In size, the largest longitudinal d is 1.8 pC/N, along (x, y, z) = (0.79, 0.00, 0.62). The largest voltage coefficient g of a plate with electrodes on its faces, which is d over the free crystal's permittivity, both along its normal, is 20.6 mV m/N, along (x, y, z) = (0.78, 0.00, 0.62). The largest shear coefficient of any cut is 3.3 pC/N in size, with the field along a, and the shear in a plane that contains the field. The hydrostatic coefficient, which is the polarisation that an equal pressure on all sides gives, is 0.1 pC/N in size. For a field along the polar axis, in whichever sense gives the larger result, the least of the three principal strain coefficients is −1.0 pC/N.", "The electrons' and the atoms' parts largely cancel, so e and the figures that follow from it are rough.", "The remaining notes are on the crystal's structure and ground state.", "Another structure of this formula, one from the Materials Project in space group P-43m, lies 6 meV per atom below the crystal."]}, "run_times": {"this_property": ["r²SCAN+rVV10 finite-difference Γ-point phonons with their ground state (8 atoms, 120 k-points): 2.1 min on 16 vCPUs (AMD EPYC).", "r²SCAN DFPT permittivity and Born charges with their ground state (8 atoms, 120 k-points, 528-point k-mesh for the density and further k-points of its own for the field's response): 59 s on 16 vCPUs (AMD EPYC).", "r²SCAN+rVV10 single point with Berry-phase polarisation, 7 runs (8 atoms, 200 k-points): 56 s to 1.8 min each on 4 vCPUs (AMD EPYC), summing to 10 min.", "Together these used 91 vCPU-minutes."]}}